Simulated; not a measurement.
{"step": "IrCl(CO)3* → IrCl(CO)2* + CO*", "covered_by": "B*, 22 in the cell, or 21.3 a nm²", "face": "Ir(111)", "about": "Part of a network of reactions for the thermal atomic layer deposition of Ir on itself. The slab was cut from the crystal at rev-vdW-DF2's lattice (a = 3.859 Å), and is 11.1 Å thick, with its lowest 67% of atoms held. In rev-vdW-DF2's tests of this slab with Cl, CO and an adatom, a finer k-mesh than the energies' moved an energy of adsorption by up to 0.02 eV (1.0%), a wider cell (where the site was the same) by 0.05 eV (2.3%), and more held layers by 0.06 eV (2.9%), where the percentages are of those energies' mean size.", "method": "Plane-wave PAW DFT in our DFT code. rev-vdW-DF2 made the structures and vibrations, from starts that learned potentials proposed, and r²SCAN+rVV10, optB88-vdW and RPBE are single points on those structures. optB88-vdW is close kin to rev-vdW-DF2, so their agreement shows little. RPBE has no dispersion, so it binds large fragments too weakly, to the slab and to each other. A star marks what is adsorbed. Energies are electronic, with no zero-point energy unless they say so. PET-MAD ran with D3 dispersion. The slab is Ir96, with its lowest 64 atoms held, in a cell of 1.03 nm² by 30 Å, with a dipole correction. Its k-mesh is 2×2 shifted for structures and 3×3 shifted for energies, which are extrapolated from a Gaussian smearing of 0.2 eV. Each energy had a search for lower electronic states. rev-vdW-DF2's also tested for a magnet, and the other methods have spin only where it found one. In a bond or a structure the slab's atoms are marked (s) and the layer's (l), and z is from the slab's highest atom under the layer alone. Atoms count as bonded within 1.22 times the sum of their covalent radii plus 0.1 Å, and hollows of different stacking aren't told apart. Wavenumbers are with the slab held still, so by the reduced mass the stretch of a bond to one of its atoms is too low, by up to about half where that atom is much the lighter. The layer is held still too, so the stretch of a heavy atom's bond to one of its light atoms can be several times too low. The layer serves as the surface. Its atoms stay near their places in the lowest arrangement found in which all touch the slab, and none of the slab's moves by over about 1.8 Å. Each energy is taken against that layer alone. Whatever the equation names is added to the whole layer. Whether such a layer would form, or last at a process's temperature, isn't tested here. Each reactant and product is at its lowest found, in a cell of its own with the whole layer.", "the_layer_alone_in_rev-vdW-DF2": {"copies_by_their_bonds": {"B to 3 Ir": 10, "B to 2 Ir": 6, "B to 1 Ir": 5, "B to 7 Ir": 1}, "contacts_of_bonding_length_between_copies": {"B–B": 33}, "copies_under_a_slab_atom": 1, "it_rebuilds_the_face": "It moves atoms of the slab by up to about 1.4 Å."}, "search": "The learned potential PET-MAD began 18 scans and 40 guesses with the bonds half made, and refined the lowest. DFT tried 2 of its lowest paths, and a lower one may exist. Moves between sites are taken to be faster than the step.", "known_errors": ["Against 15 barriers of small molecules on Ru, Rh, Ir and NiAl, derived from measurements (three are those of functionals that match molecular beams, one of them RPBE), the mean absolute error was 0.41 eV (46% of the mean size) in rev-vdW-DF2, 0.50 (55%) in r²SCAN+rVV10, 0.35 (39%) in optB88-vdW and 0.16 (18%) in RPBE. On average rev-vdW-DF2 put the 7 from the gas 0.56 eV (77%) too low, the 5 splittings on the surface 0.29 eV (31%) too low and the 3 recombinations 0.28 eV (22%) too high. In rev-vdW-DF2, 29 differences between them of over 0.2 eV (0.87 on average) were 58% off, and 86% had the right sign. So rev-vdW-DF2 missed our pass mark (0.2 eV and 25%, with differences under 50% off and 85% right in sign). RPBE met it. Trends between faces are barely tested. No measured case had a halogen, a precursor or a large ligand, or was on Mo or a silicide.", "In all 26 whole reactions that were checked against tabulated enthalpies (of metal halides, carbonyls and RuO₄), all four methods put the way from the gaseous precursor to the film too far uphill, by a mean 1.6 to 1.9 eV a molecule (47% to 57% of the mean size). Their spread doesn't show this error, and how it's shared among the steps is unknown.", "That check is of clean faces. Among spectators only two values were checked, water's binding among O on Ru and CO's barrier to burning among O on Rh (with 0.44 of a layer, against the measured 0.5), and the mean absolute error was 0.18 eV (20% of the mean size) in rev-vdW-DF2, 0.33 (37%) in r²SCAN+rVV10, 0.18 (21%) in optB88-vdW and 0.27 (30%) in RPBE. These are too few for a pass.", "A lower arrangement may exist. A fragment that is no step's reactant has seldom had such a start.", "Of 161 random states and tops on covered faces, a search twice as long from another seed found one lower by over 0.1 eV for 29 (18%), by 1.12 eV at most, and only a higher one for 25. It found one for 1 of the 2 that had none.", "In 14 random cases with no spin in the narrower cells, VASP's r²SCAN+rVV10 gave the saddles' heights over their two ends within 0.008 eV of this program's on average (1.0% of their mean size), and 0.04 eV at worst."], "outcome": "The top is a saddle that was converged on DFT's forces, with a negative curvature along its mode. DFT relaxations from its two sides gave the structures before and after it. Those could stop at 0.05 eV/Å, so either may be a shelf and no true minimum.", "top_above_the_reactants_eV": {"covered": {"rev-vdW-DF2": 1.08, "r²SCAN+rVV10": 1.09, "optB88-vdW": 0.88, "RPBE": 0.56, "range": "0.53 eV, 59% of their mean size (0.21 eV without RPBE)"}, "clean": {"rev-vdW-DF2": 0.02, "r²SCAN+rVV10": 0.02, "optB88-vdW": 0.03, "RPBE": 0.02}}, "top_above_the_free_molecule_eV": {"covered": {"rev-vdW-DF2": -1.38, "r²SCAN+rVV10": -1.62, "optB88-vdW": -1.42, "RPBE": -0.12, "range": "1.50 eV, 132% of their mean size (0.24 eV without RPBE)", "signs": "agree"}, "clean": {"rev-vdW-DF2": -3.31, "r²SCAN+rVV10": -3.93, "optB88-vdW": -3.21, "RPBE": -1.54}}, "rise_of_the_top_from_the_clean_face_eV": {"rev-vdW-DF2": 1.93, "r²SCAN+rVV10": 2.3, "optB88-vdW": 1.79, "RPBE": 1.41, "range": "0.89 eV, 48% of their mean size (0.51 eV without RPBE)", "signs": "agree"}, "rates": {"about": "By transition-state theory, at kT/h over the highest in free energy of the top and the two sides, with no tunnelling, diffusion or count of equivalent paths. Where two fragments meet, a constant is per site, and is to be multiplied by both coverages. The adsorbate's atoms vibrate harmonically on a rigid slab, with imaginary modes and those under 50 cm⁻¹ raised to that, which understates the entropy of what is loosely bound. They leave out the layer's own vibrations and the entropy of its arrangements. The products apart have no energy here, so no rise to them is counted.", "°C": [200, 300, 400], "forward": {"rev-vdW-DF2_zero_point_change_to_the_top_eV": -0.08, "rev-vdW-DF2_prefactor_over_the_top_at_300_°C_per_s": "1.7e+15", "log10_rate_constant_per_s": {"rev-vdW-DF2": [4.5, 6.5, 7.9], "r²SCAN+rVV10": [4.3, 6.4, 7.8], "optB88-vdW": [6.5, 8.2, 9.3], "RPBE": [10.0, 11.0, 11.8], "range": [5.7, 4.6, 4.0], "range_without_RPBE": [2.2, 1.8, 1.5]}}, "from_the_gas": {"about": "Of an ideal gas that is trapped at every collision, and then either leaves or takes this step, on 15 sites a nm².", "collisions_per_site_and_s_at_10_Pa": [4600.0, 4200.0, 3800.0], "log10_chance_per_collision": {"rev-vdW-DF2": [0.0, 0.0, 0.0], "r²SCAN+rVV10": [0.0, 0.0, 0.0], "optB88-vdW": [0.0, 0.0, 0.0], "RPBE": [-2.6, -2.7, -2.7], "range": [2.6, 2.7, 2.7], "range_without_RPBE": [0.0, 0.0, 0.0]}}}, "in_rev-vdW-DF2": {"apart": {"IrCl(CO)3*": "Ir to 3 B; C to 1 B; O to 1 B"}, "along_the_path": {"before": {"eV_against_the_top_on_the_structures_mesh": -0.55, "parting_Ir1–C6_Å": 1.98, "bonded": "Ir to 3 B"}, "top": {"eV_against_the_top_on_the_structures_mesh": 0.0, "parting_Ir1–C6_Å": 2.88, "bonded": "Ir to 3 B"}, "after": {"eV_against_the_top_on_the_structures_mesh": -0.03, "parting_Ir1–C6_Å": 3.79, "bonded": "Ir to 3 B"}}, "at_the_top": {"bonds_to_the_slab_Å": {"Ir1–B(l)": [2.17, 2.25, 2.3]}, "own_bonds_Å": {"Ir1–C2": 1.94, "C2–O3": 1.14, "Ir1–C4": 1.86, "C4–O5": 1.15, "C6–O7": 1.13, "Ir1–Cl8": 2.38}, "bader_charge_e": -0.09, "bader_charges_e": {"Ir1": 0.52, "C2": 1.03, "O3": -1.07, "C4": 1.0, "O5": -1.09, "C6": 1.12, "O7": -1.12, "Cl8": -0.49}, "work_function_eV": {"the_layer_alone": 5.32, "with_it": 4.92}, "wavenumbers_cm-1": "71i 27 42 45 53 60 73 84 87 99 110 117 126 145 300 409 421 452 496 527 550 2025 2070 2108", "structure_Å": "Ir1 0.00 0.00 2.56; C2 0.99 0.05 4.22; O3 1.63 0.04 5.17; C4 -0.41 1.81 2.69; O5 -0.68 2.90 2.93; C6 -2.45 -0.49 4.00; O7 -3.34 -1.18 3.93; Cl8 -0.04 -2.37 2.85; B(l) -1.32 -0.35 0.72; B(l) 0.34 -0.38 0.37; B(l) 1.56 0.47 1.12"}}, "doubts": ["Some of these results are doubtful; see the notes after them."], "notes_on_the_results": {"doubts": ["IrCl(CO)3* moves an atom of the slab or the layer by 0.92 Å, so it doesn't simply lie on the face as that was cut.", "In rev-vdW-DF2 1 of 5 starts of IrCl(CO)3* didn't stay as they were. The lowest of those became Ir(CO)3* + Cl*, 1.00 eV below the given state, which may be short-lived.", "On PET-MAD 22 of 64 starts of IrCl(CO)3* on the clean face broke up, so it may split as it lands. Its state is only the lowest that stayed whole."]}, "run_times": ["a search for a fragment's layers with the learned potential PET-MAD (120 atoms): 2,383 s on 16 vCPUs (AMD EPYC).", "anneals by molecular dynamics, and relaxations with a learned potential, and not DFT (118 atoms): 111 s on one shared H100.", "relaxations with a learned potential, and not DFT (118 atoms): 3 s on one shared H100.", "rev-vdW-DF2 relaxation of a slab in our DFT code, 5 runs (118 atoms): 94 to 170 s each on 16 vCPUs (AMD EPYC, Intel Xeon).", "rev-vdW-DF2 single point on a slab in our DFT code, with a search for lower electronic states, 4 runs (118 to 126 atoms): 68 to 797 s each on 16 vCPUs (AMD EPYC, Intel Xeon).", "a search for a fragment's poses with the learned potential PET-MAD (126 atoms): 1,959 s on 16 vCPUs (AMD EPYC).", "a search for a step's saddles with the learned potential PET-MAD (126 atoms): 3,387 s on 16 vCPUs (AMD EPYC).", "rev-vdW-DF2 search for a saddle and its ends in our DFT code, with the learned potential PET-MAD choosing the steps (126 atoms): 1,135 s on 16 vCPUs (AMD EPYC).", "r²SCAN+rVV10 single point on a slab in our DFT code, with a search for lower electronic states, 2 runs (118 to 126 atoms): 303 to 435 s each on 16 vCPUs (AMD EPYC).", "optB88-vdW single point on a slab in our DFT code, with a search for lower electronic states, 2 runs (118 to 126 atoms): 145 to 193 s each on 16 vCPUs (Intel Xeon).", "RPBE single point on a slab in our DFT code, with a search for lower electronic states, 2 runs (118 to 126 atoms): 83 to 251 s each on 16 vCPUs (AMD EPYC, Intel Xeon).", "rev-vdW-DF2 force constants of an adsorbate by finite differences in our DFT code, 2 runs (126 atoms): 709 to 747 s each on 16 vCPUs (AMD EPYC)."]}